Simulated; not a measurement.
{"formula": "CaPd5Au6", "space_group": "Cmmm", "property": "electric field gradients and quadrupole couplings", "method": {"name": "r²SCAN", "program": "our DFT code", "known_error": "These runs use's own PAW data, which differ from the ground state's."}, "notes": ["The gradients are for atoms at rest. Vzz is the tensor's principal value of largest size. A coupling is the size of eQVzz/h, for the isotope's tabulated quadrupole moment Q (Stone, IAEA, INDC(NDS)-0833, 2021). A site's number counts its element's sites in the structure's order.", "Spin–orbit coupling is left out, which can move the gradients at and beside Au. In our tests it moved some heavy elements' by next to nothing, and Bi's in Bi₂Se₃ by over half."], "caution": "Some of these results are doubtful; see the notes after them.", "structure": {"cell": {"a": 4.136, "b": 12.285, "c": 7.984}, "sites": [["Ca", "2a", 0, 0, 0], ["Pd", "2d", 0, 0, 0.5], ["Pd", "4i", 0, 0.3312, 0], ["Pd", "4j", 0, 0.3355, 0.5], ["Au", "4l", 0, 0.5, 0.2605], ["Au", "8n", 0, 0.1696, 0.2573]], "relaxed_in": "r²SCAN", "starting_structure": "a calculated one from the Alexandria database"}, "values": {"sites": {"Ca": {"Vzz_1e21_V_per_m2": 0.37, "asymmetry": 0.43, "isotope": "43Ca", "quadrupole_coupling_size_MHz": 0.366, "highest_NQR_line_MHz": 0.077}, "Pd1": {"Vzz_1e21_V_per_m2": -1.49, "asymmetry": 0.41, "isotope": "105Pd", "quadrupole_coupling_size_MHz": 23.7, "highest_NQR_line_MHz": 6.9}, "Pd2": {"Vzz_1e21_V_per_m2": -3.45, "asymmetry": 0.41, "isotope": "105Pd", "quadrupole_coupling_size_MHz": 55.1, "highest_NQR_line_MHz": 16.0}, "Pd3": {"Vzz_1e21_V_per_m2": null}, "Au1": {"Vzz_1e21_V_per_m2": -7.85, "asymmetry": 0.16, "Vzz_axis": "along b", "isotope": "197Au", "quadrupole_coupling_size_MHz": 104, "highest_NQR_line_MHz": 52.1}, "Au2": {"Vzz_1e21_V_per_m2": 9.25, "asymmetry": 0.07, "Vzz_axis": "along its bonds to Ca and Pd", "isotope": "197Au", "quadrupole_coupling_size_MHz": 122, "highest_NQR_line_MHz": 61.2}}}, "ground_state": {"method": "r²SCAN", "program": "our DFT code", "energy_above_hull_meV_per_atom": 27, "magnetic_order": "none"}, "notes_on_the_results": {"notes": ["In 10²¹ V/m², Vzz comes out as +0.64 (asymmetry 0.84) at Pd3. That isn't given as a value, since it changes much with the k-points.", "By Löwdin's projections in our DFT code, Au1's d orbitals hold 9.72 electrons, and dxy + dx²−y² − (dxz + dyz)/2 − dz² is 0.00, with z along the axis of Vzz; Au2's d orbitals hold 9.72 electrons, and dxy + dx²−y² − (dxz + dyz)/2 − dz² is +0.01, with z along the axis of Vzz. These counts move charge from anions to cations, so they compare only between sites with like neighbours, and to about 0.03 electron. A positive imbalance makes Vzz more positive, but uneven p orbitals, which aren't counted, often outweigh it.", "The gradient at Pd1 and Pd2 is what is left of large parts that cancel. In our repeats of gradients over 0.3 × 10²¹ V/m² that passed our other checks, our DFT code's and VASP's sizes differed by over a quarter at 3 of 36 sites of Pd.", "The gradient at Au1 and Au2 is less sure than the known error says. Those of linear gold(I) were 11 to 38% too small, and those of square-planar gold(III) up to 1.9 mm/s off, most of all where the measured one is near zero.", "At Ca, Pd1 and Pd2, a coarser mesh of k-points may change the gradient by up to a quarter, or by 0.04 × 10²¹ V/m² where it is small.", "Where the asymmetry is near 1, Vzz's sign and axis say little."]}, "run_times": {"this_property": ["Our DFT code, r²SCAN single point with electric field gradients (12 atoms, 960 k-points): 2.2 min on 4 vCPUs (Intel Xeon).", "Our DFT code, r²SCAN single point with electric field gradients on a coarser k-mesh as a check (12 atoms, 432 k-points): 1.7 min on 4 vCPUs (Intel Xeon).", "Our DFT code, r²SCAN single point (12 atoms, 432 k-points): 60 s on 4 vCPUs (Intel Xeon).", "Together these used 20 vCPU-minutes."]}}